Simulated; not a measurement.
{"formula": "BaLaAgSe2S", "space_group": "Cmcm", "property": "point defect", "of": {"defect": "Co on La's site"}, "method": {"name": "r²SCAN+rVV10 supercell at one k-point, searched from several starting structures in PBEsol, corrected for its size, and set against HSE06's band edges", "program": "VASP 6.6.1, with our DFT code for the band edges and the permittivity, and pydefect 0.10.1 for the correction", "known_error": "Twenty-nine levels of Ti to Cu, nearly all in tetrahedral semiconductors, were 0.2 eV from measured ones on average, but both in gaps of over 3.5 eV were 0.8 too high; formation energies were 0.5 eV off for Schottky and Frenkel pairs, nearly all in halides, and a like calculation of neutral oxygen vacancies was 0.8 eV off."}, "notes": ["Charges from +4 to −4 were calculated, in a supercell of 48 atoms whose images lie 9.6 Å apart. There, at one mean-value k-point, away from Γ, VASP relaxed 52 defect structures with PBEsol, and then, with r²SCAN+rVV10, the best at each charge that the defect held. A relaxation stops, often at its first step in the second functional, once it is predicted to gain under 4 meV more in the first or 8 meV in the second, and that gain is counted. One that runs out of steps may have up to 50 meV left. The size correction (after Kumagai and Oba) uses a static permittivity of 12.4 to 15.5 by axis.", "An electron that might trap itself beside it wasn't sought. Only the nearest neighbours are listed, so longer bonds may be left out.", "The remaining notes are on the crystal's structure and ground state.", "r²SCAN+rVV10 puts Cu's and Ag's filled d levels too high, so such a compound's gap is typically 0.6 to 1.1 eV too narrow, and can close."], "caution": "Some of these results are doubtful; see the notes after them.", "structure": {"cell": {"a": 4.343, "b": 14.02, "c": 10.804}, "sites": [["Ag", "4c", 0, 0.4732, 0.25], ["Ba", "4c", 0, 0.7399, 0.25], ["La", "4a", 0, 0, 0], ["Se", "8f", 0, 0.3567, 0.0588], ["S", "4c", 0, 0.0755, 0.25]], "relaxed_in": "r²SCAN+rVV10", "starting_structure": "a calculated one from the Open Quantum Materials Database"}, "values": {"stable_charges": null, "transition_levels": null, "formation_energy_with_fermi_level_at_valence_band_top_eV": null, "formation_energy_with_fermi_level_in_mid_gap_eV": null}, "ground_state": {"method": "r²SCAN+rVV10", "program": "our DFT code", "energy_above_hull_meV_per_atom": 0, "magnetic_order": "none"}, "notes_on_the_results": {"notes": ["The band edges are HSE06's, by our DFT code, 2.3 eV apart. Aligned by the mean electrostatic potential, HSE06's valence-band top lies 0.33 eV below r²SCAN+rVV10's, and its conduction-band bottom 0.12 eV above r²SCAN+rVV10's, whose gap is 1.86 eV with the supercell's settings. Unless it is said below, a deep level stays put while those edges move, so its depth changes by that edge's shift.", "The defect's levels aren't settled, since at a charge of −4 a run didn't finish or didn't settle.", "The study goes on without counting those runs of the defect, so none of the numbers below is settled. As the Fermi level rises through the gap, the defect's charge goes from +2 to +1, then 0, then −1, then −2. (+2/+1) lies 0.18 eV above the valence-band top and 2.13 eV below the conduction-band bottom. (+1/0) lies 0.31 eV above the valence-band top and 2.00 eV below the conduction-band bottom. (0/−1) lies 0.60 eV above the valence-band top and 1.71 eV below the conduction-band bottom. (−1/−2) lies 1.91 eV above the valence-band top and 0.40 eV below the conduction-band bottom.", "At a charge of 0, with four unpaired electrons and 75% of the atoms' spin on one Co, it has 1 S at 2.32 Å, 3 Se at 2.41 to 2.48 Å and 3 Ag at 3.08 to 3.50 Å, where La had 2 S at 2.90 Å, 4 Se at 3.03 Å and 4 Ag at 3.49 Å (of which 1 Ag is now 3.93 Å away, 1 Se is now 3.89 Å away and 1 S is now 3.68 Å away), and lies 0.8 Å off the site, and 2 Se atoms have moved 0.6 to 0.7 Å towards the defect's site. At a charge of −1, with three unpaired electrons and 90% of the atoms' spin on one Co, it has 1 S at 2.37 Å, 3 Se at 2.49 to 2.62 Å and 3 Ag at 3.14 to 3.48 Å, where La had 2 S at 2.90 Å, 4 Se at 3.03 Å and 4 Ag at 3.49 Å (of which 1 Ag is now 3.89 Å away, 1 Se is now 3.79 Å away and 1 S is now 3.62 Å away), and lies 0.7 Å off the site. At a charge of +1, with three unpaired electrons and 76% of the atoms' spin on one Co, it has 1 S at 2.29 Å, 3 Se at 2.38 to 2.45 Å and 3 Ag at 3.04 to 3.54 Å, where La had 2 S at 2.90 Å, 4 Se at 3.03 Å and 4 Ag at 3.49 Å (of which 1 Ag is now 3.99 Å away, 1 Se is now 4.16 Å away and 1 S is now 3.82 Å away), and lies 0.9 Å off the site, and one Se atom has moved 1.0 Å towards the defect's site. At a charge of +2, with four unpaired electrons and 73% of the atoms' spin on one Co, it has 1 S at 2.35 Å, 4 Se at 2.40 to 2.67 Å and 2 Ag at 2.84 to 3.37 Å, where La had 2 S at 2.90 Å, 4 Se at 3.03 Å and 4 Ag at 3.49 Å (of which 2 Ag are now 3.70 to 4.30 Å away and 1 S is now 3.69 Å away), and lies 0.9 Å off the site, and 2 Se atoms have moved 0.9 to 1.2 Å towards the defect's site, and two Se have formed a bond of 2.42 Å. At a charge of −2, with two unpaired electrons and 96% of the atoms' spin on one Co, it has 1 S at 2.32 Å, 2 Se at 2.39 to 2.50 Å and 2 Ag at 2.68 to 3.37 Å, where La had 2 S at 2.90 Å, 4 Se at 3.03 Å and 4 Ag at 3.49 Å (of which 2 Ag are now 3.82 to 4.53 Å away, 2 Se are now 4.03 to 4.20 Å away and 1 S is now 3.84 Å away), and lies 1.3 Å off the site.", "Formation energy, not settled: 1.59 eV with the Fermi level in mid-gap (1.64 eV at the valence-band top and 0.03 eV at the conduction-band bottom), under the conditions of growth that favour the defect most, with chemical potentials, counted from the elements at 0 K, of −0.81 eV for Co and −5.99 eV for La, in equilibrium with solid BaSe from the Materials Project, solid Co₃S₄ from the Materials Project, solid CoSe₂ from the Materials Project, solid Ba₂LaAg₅Se₆ from OQMD and solid BaSe₃ from the Materials Project.", "At a charge of 0 the defect can capture an electron from the conduction-band bottom, which frees 1.71 eV. Its luminescence isn't settled, since its levels aren't, so these numbers are only for information. The atoms then move, by 3.3 amu^½ Å in mass-weighted distance, and give 0.33 eV to phonons, so the emission peaks at 1.38 eV. Of that relaxation, 0.15 eV is the correction for the cell's size, mostly for the ions' polarisation beyond it. The motion and its forces are only those within the cell. By the forces that set off that motion, the phonons' mean energy is 20 meV, and so the Huang–Rhys factor is 16. That makes the band 0.19 eV wide at half its height in the cold, and 0.32 eV at 300 K. The two states' parabolas cross 1.4 eV up, which is the classical barrier to capture without light. Any error in HSE06's gap passes into these energies.", "At a charge of −4 at least one starting structure didn't settle, or rearranged the whole cell, and is left out. Where Co has a partly filled d or f shell, its levels are less sure, since r²SCAN misplaces such a shell. The spin isn't settled, since with one unpaired electron the charge of +1 lies only about 0.05 eV higher than with three. Much of the conduction-band bottom lies on La, whose 4f levels r²SCAN+rVV10 misplaces, so the defect's levels are less sure than usual. That near the valence-band top, and at so high a charge, (+2/+1) may not lie in the gap at all, given the error of the correction for the cell's size."]}, "run_times": {"this_property": ["Our DFT code, r²SCAN single point, 2 runs (12 atoms): 12 s (48 k-points) and 18 s (144 k-points) on 4 vCPUs (AMD EPYC).", "Our DFT code, r²SCAN single point with band energies (12 atoms, 48 k-points, bands at 52 k-points): 10 s on 16 vCPUs (AMD EPYC).", "Our DFT code, r²SCAN single point with band energies, 2 runs (12 atoms, 48 k-points): 13 s (bands at 16 k-points) and 14 s (bands at 8 k-points) on 4 vCPUs (AMD EPYC).", "Our DFT code, HSE06 single point with band energies (12 atoms, 48 k-points, bands at 2 k-points): 4.6 min on 16 vCPUs (Intel Xeon).", "Our DFT code, r²SCAN single point with band energies (12 atoms, 81 k-points, bands at 4 k-points): 21 s on 4 vCPUs (Intel Xeon).", "Our DFT code, r²SCAN DFPT Γ-point phonons, permittivity and Born charges with their ground state (12 atoms, 48 k-points, further k-points of its own for the field's response): 55 s on 16 vCPUs (AMD EPYC).", "pydefect, finite-size charge corrections, 58 runs: 1 to 3 s each on 4 vCPUs (AMD EPYC), summing to 2.1 min.", "Its runs, timed or not, include those on the perfect crystal, and any on an element, but not those behind its hull of competing phases."]}}